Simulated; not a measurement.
{"formula": "HfTiSi", "space_group": "P-62m", "property": "electric field gradients and quadrupole couplings", "method": {"name": "r²SCAN", "program": "dft", "known_error": "In our tests on 74 crystals, 83 quadrupole couplings of various elements lay typically 10% from the measured ones, and within 25% four times in five, though small ones can be far off."}, "notes": ["The gradients are for atoms at rest. Vzz is the tensor's principal value of largest size. A coupling is the size of eQVzz/h, for the isotope's tabulated quadrupole moment Q (Stone, IAEA, INDC(NDS)-0833, 2021). A site's number counts its element's sites in the structure's order.", "Spin–orbit coupling is left out, which can move the gradients at and beside Hf. In our tests it moved some heavy elements' by next to nothing, and Bi's in Bi₂Se₃ by over half."], "caution": "Some of these results are doubtful; see the notes after them.", "structure": {"cell": {"a": 6.982, "c": 3.646}, "sites": [["Hf", "3f", 0.4058, 0, 0], ["Ti", "3g", 0.7506, 0, 0.5], ["Si", "1a", 0, 0, 0], ["Si", "2d", "1/3", "2/3", 0.5]], "relaxed_in": "r²SCAN", "starting_structure": "a calculated one from the Open Quantum Materials Database"}, "values": {"sites": {"Hf": {"Vzz_1e21_V_per_m2": -6.32, "asymmetry": 0.84, "isotope": "177Hf", "quadrupole_coupling_size_MHz": 515, "highest_NQR_line_MHz": 102}, "Ti": {"Vzz_1e21_V_per_m2": 2.13, "asymmetry": 0.86, "Vzz_axis": "along c", "isotope": "49Ti", "quadrupole_coupling_size_MHz": 12.7, "highest_NQR_line_MHz": 2.51}, "Si1": {"Vzz_1e21_V_per_m2": -1.71, "asymmetry": 0.0}, "Si2": {"Vzz_1e21_V_per_m2": 1.89, "asymmetry": 0.0}}}, "ground_state": {"method": "r²SCAN", "program": "dft", "energy_above_hull_meV_per_atom": 0, "magnetic_order": "none"}, "notes_on_the_results": {"notes": ["At Hf, Si1 and Si2, a coarser mesh of k-points may change the gradient by up to a quarter, or by 0.04 × 10²¹ V/m² where it is small.", "Where the asymmetry is near 1, Vzz's sign and axis say little."]}, "run_times": {"this_property": ["r²SCAN single point with electric field gradients (9 atoms, 3,168 k-points): 22 s on 16 vCPUs (AMD EPYC).", "r²SCAN single point with electric field gradients (9 atoms, 1,458 k-points): 42 s on 4 vCPUs (AMD EPYC).", "Together these used 8.7 vCPU-minutes."]}}